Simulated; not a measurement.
{"formula": "Ca2ScZrO6", "space_group": "P2_1/c", "property": "magnetic moments under pressure", "method": {"name": "r²SCAN, from cells of slightly less and more volume with the shape and atoms relaxed, at 0 K", "program": "dft", "known_error": "In our tests of r²SCAN on three strongly magnetic metals, the net moment's fall with pressure was within 12% of the measured one in two of them, but three times too small in YFe₂, and in 29 crystals whose d ln m/d ln V was 1 or more, another meta-GGA found no magnetic order in half, and typically differed by a factor of two in the rest."}, "notes": ["The remaining notes are on the crystal's structure and ground state.", "r²SCAN can give a metal moments that are too large, or that the real one lacks, and can choose the wrong order."], "caution": "The crystal's structure or ground state is in some doubt; see the notes after the results.", "values": {"log_moment_slope_with_log_volume": 0.25, "hydrostatic_bulk_modulus_GPa": 146}, "structure": {"cell": {"a": 5.597, "b": 5.799, "c": 9.619, "beta": 125.04}, "sites": [["Ca", "4e", 0.2298, 0.0555, 0.7481], ["Sc", "2a", 0, 0, 0], ["Zr", "2d", 0.5, 0, 0.5], ["O", "4e", 0.1439, 0.2059, 0.4397], ["O", "4e", 0.2334, 0.7083, 0.4364], ["O", "4e", 0.3666, 0.0455, 0.2501]], "relaxed_in": "r²SCAN", "starting_structure": "a calculated one from the Alexandria database"}, "ground_state": {"method": "r²SCAN", "program": "dft", "energy_above_hull_meV_per_atom": 117, "magnetic_order": "ferromagnetic"}, "notes_on_the_results": {"notes": ["With 2% less and more volume (steps of 0.02 in ln V), and the shape and atoms relaxed, in the same magnetic order, the pressure changes by +3.04 and −2.79 GPa, which is a bulk modulus of 146 GPa. Each 1% of volume changes a by 0.31%, b by 0.26% and c by 0.40%, and the angles too.", "The integral of the spin density's size, which is 0.12 μB per atom, changes by −0.49% when squeezed and by +0.51% when stretched, so d ln m/d ln V is 0.25. The net moment doesn't change.", "The remaining notes are on the crystal's structure and ground state.", "The crystal's carriers and moments are those of holes in its anions' p bands. A functional without exact exchange spreads such holes too far, and so can a hybrid on the same symmetric structure. A real crystal would probably trap them, on single anions or in bonds between two, and not be a magnetic metal."]}, "run_times": {"this_property": ["r²SCAN relaxation in a fixed cell, 9 runs (20 atoms, 350 k-points, spin-polarised): from 47 s (3 steps) to 78 s (4 steps) on 16 vCPUs (AMD EPYC), summing to 9.0 min."]}}